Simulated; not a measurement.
{"formula": "NiU3O10", "space_group": "P-1", "property": "altermagnetism and spin splitting", "method": {"name": "r²SCAN+U (U = 2.4 eV on Ni and 1 eV on uranium)", "program": "dft", "known_error": "Its classing of a given order agreed with a second analysis for all 137 antiferromagnets in our tests, so it is as sure as the calculated order and structure."}, "notes": ["In the calculated order, spins are opposed in all of the Ni–Ni pairs at 5.50 Å and in none at 5.55 Å. The real crystal's pattern can be another.", "The values leave out spin–orbit coupling.", "The remaining notes are on the crystal's structure and ground state.", "In our tests on oxides of divalent Mn or Ni, the gap in r²SCAN with a U was mostly too narrow, by up to 1.8 eV.", "With spin–orbit coupling a gap in r²SCAN+U is usually too narrow, so it needn't be nearer the real one than the gap without.", "r²SCAN+U can choose the wrong magnetic order, or give one to a crystal that really has none."], "values": {"is_altermagnet": false, "largest_spin_moment_within_a_sphere_μB": 1.69}, "structure": {"cell": {"a": 5.497, "b": 5.554, "c": 7.569, "alpha": 70.76, "beta": 70.64, "gamma": 73.11}, "sites": [["Ni", "1a", 0, 0, 0], ["U", "1b", 0, 0, 0.5], ["U", "2i", 0.4717, 0.5526, 0.2265], ["O", "2i", 0.0881, 0.9196, 0.2524], ["O", "2i", 0.2265, 0.3334, 0.3513], ["O", "2i", 0.2869, 0.2356, 0.8715], ["O", "2i", 0.3088, 0.69, 0.9628], ["O", "2i", 0.3212, 0.7153, 0.531]], "relaxed_in": "r²SCAN+U (U = 2.4 eV on Ni and 1 eV on uranium)", "starting_structure": "a calculated one from the Open Quantum Materials Database"}, "ground_state": {"method": "r²SCAN+U", "program": "dft", "energy_above_hull_meV_per_atom": 0, "magnetic_order": "antiferromagnetic"}, "notes_on_the_results": {"notes": ["It isn't an altermagnet, since a translation takes one spin's atoms to the other's, which makes the two spins' bands the same at every k-point. None of the orders that were searched is one."]}}